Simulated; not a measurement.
{"formula": "MoCuP2", "space_group": "P6_3/mmc", "property": "orbital make-up of the electronic states", "method": {"name": "r²SCAN, with Löwdin's projections of the states", "program": "our DFT code", "known_error": "In our tests on 61 crystals, our DFT code and VASP agreed within 0.05 eV on a centre and 1 point on a share nine times in ten, but another choice of orbitals often changes a share by 10 to 60% of itself, and typically moves a centre by 0.1 eV, or by 0.3 for an early metal's d and 0.7 for a metal's p."}, "notes": ["Our DFT code projects the states on free atoms' orbitals, made orthogonal by Löwdin's method, and our own script averages over energy, so counts and shares are approximate.", "A shell's centre is the mean energy of the middle 80% of its filled states, over all its element's atoms, and its marks are the means around their 10% and 90% points. Its count includes its share of the bonds, so a formally empty shell has one too.", "Energies are from the Fermi level, and states are counted down to −12 eV, or −17 for Mo 4d and P 3p. A shell may have gaps between its marks, so its centre is a mean and needn't be a level. Weight in a distant band can pull a mark far out, and the centre too.", "Densities of states are of both spins, and are converged to about 5%, except beside narrow peaks and in dips. Those at the Fermi level are averaged over about 0.1 eV, so beside a steep edge they take in its tail.", "The rest of the states lies in shells that aren't named, such as most elements' outer s, or in no orbital, as between the atoms. Most metals' empty p shells aren't projected on, so their neighbours' counts and shares take in part of that weight."], "structure": {"cell": {"a": 3.43, "c": 11.326}, "sites": [["Mo", "2b", 0, 0, 0.25], ["Cu", "2a", 0, 0, 0], ["P", "4f", "1/3", "2/3", 0.1222]], "relaxed_in": "r²SCAN", "starting_structure": "a calculated one from the Alexandria database"}, "values": {"filled_shells": {"Mo 4d": {"electrons_per_atom": 5.4, "centre_eV": -3.48, "lower_mark_eV": -8.1, "upper_mark_eV": -0.9}, "Cu 3d": {"electrons_per_atom": 9.6, "centre_eV": -3.95, "lower_mark_eV": -5.4, "upper_mark_eV": -2.4}, "P 3p": {"electrons_per_atom": 3.6, "centre_eV": -4.46, "lower_mark_eV": -7.0, "upper_mark_eV": -1.4}}, "states_at_the_fermi_level_per_eV_per_atom": 0.33, "mean_states_per_eV_per_atom_in_ranges_from_the_fermi_level": {"−1.5 to 0 eV": 0.39, "−0.3 to 0 eV": 0.43, "0 to 0.3 eV": 0.31, "0 to 1.5 eV": 0.43}, "shares_at_the_fermi_level_percent": {"P 3p": 34, "Mo 4d": 34, "Cu 3d": 18, "the rest": 13}, "states_at_the_fermi_level_per_eV_per_atom_of_its_element": {"Mo 4d": 0.44, "Cu 3d": 0.24, "P 3p": 0.22}}, "ground_state": {"method": "r²SCAN", "program": "our DFT code", "energy_above_hull_meV_per_atom": 91, "magnetic_order": "none"}, "notes_on_the_results": {"notes": ["Within 1.5 eV of the Fermi level the density of states, per eV and atom and averaged over about 0.1 eV, is highest (0.68) at +1.40 eV. Within 1.5 eV of the Fermi level it is lowest (0.23) at −0.85 eV."]}, "run_times": {"this_property": ["Our DFT code, r²SCAN single point with density of states (8 atoms, 576 k-points, 2,904-point k-mesh for the density of states): 49 s on 4 vCPUs (Intel Xeon)."]}}